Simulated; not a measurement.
{"formula": "Li2FeRh3O8", "space_group": "R-3m", "property": "orbital make-up of the electronic states", "method": {"name": "r²SCAN+U (U = 2.5 eV on Fe), with Löwdin's projections of the states", "program": "our DFT code", "known_error": "In our tests on eleven compounds of Cr to Ni, VASP's U, which acts on other orbitals than our DFT code's, gave the d states 1 to 9 points more of the valence edge, in one made the lowest empty state another band's, and moved the d states' centre up by up to 0.4 eV and the anion's p down by up to 0.6 in the five where those were compared, while another choice of orbitals often changes a share by 10 to 60% of itself."}, "notes": ["Our DFT code projects the states on free atoms' orbitals, made orthogonal by Löwdin's method, and our own script averages over energy, so counts and shares are approximate.", "A shell's centre is the mean energy of the middle 80% of its filled states, over all its element's atoms, and its marks are the means around their 10% and 90% points. Its count includes its share of the bonds, so a formally empty shell has one too.", "What a shell has below the lowest energy that is counted, as in the 2s bands of N, O and F, is left out, so its count can be short.", "Energies are from the Fermi level, and states are counted down to −12 eV. A shell may have gaps between its marks, so its centre is a mean and needn't be a level. Weight in a distant band can pull a mark far out, and the centre too.", "The U lowers the filled states of the shell that it acts on and raises the empty ones, so these figures depend on its size.", "Densities of states are of both spins, and are converged to about 5%, except beside narrow peaks and in dips. Those at the Fermi level are averaged over about 0.1 eV, so beside a steep edge they take in its tail.", "The rest of the states lies in shells that aren't named, such as most elements' outer s, or in no orbital, as between the atoms. Most metals' empty p shells aren't projected on, so their neighbours' counts and shares take in part of that weight.", "The remaining notes are on the crystal's structure and ground state.", "r²SCAN+U can choose the wrong magnetic order, or give one to a crystal that really has none."], "caution": "The crystal's structure or ground state is in some doubt; see the notes after the results.", "values": {"filled_shells": {"Fe 3d": {"electrons_per_atom": 5.7, "centre_eV": -6.15, "lower_mark_eV": -7.5, "upper_mark_eV": -2.2}, "Rh 4d": {"electrons_per_atom": 7.1, "centre_eV": -2.8, "lower_mark_eV": -6.2, "upper_mark_eV": -0.3}, "O 2p": {"electrons_per_atom": 4.9, "centre_eV": -3.87, "lower_mark_eV": -6.3, "upper_mark_eV": -1.0}}, "states_at_the_fermi_level_per_eV_per_atom": 0.46, "mean_states_per_eV_per_atom_in_ranges_from_the_fermi_level": {"−1.5 to 0 eV": 0.77, "−0.3 to 0 eV": 0.85, "0 to 0.3 eV": 0.29, "0 to 1.5 eV": 0.095}, "shares_at_the_fermi_level_percent": {"Rh 4d": 63, "O 2p": 33, "Fe 3d": 1, "the rest": 3}, "states_at_the_fermi_level_per_eV_per_atom_of_its_element": {"Fe 3d": 0.07, "Rh 4d": 1.35, "O 2p": 0.27}}, "structure": {"cell": {"a": 6.062, "c": 14.3}, "sites": [["Li", "6c", 0, 0, 0.3812], ["Fe", "3a", 0, 0, 0], ["Rh", "9d", 0.5, 0, 0.5], ["O", "6c", 0, 0, 0.2363], ["O", "18h", 0.1516, 0.8484, 0.089]], "relaxed_in": "r²SCAN+U (U = 2.5 eV on Fe)", "starting_structure": "a guess, made by putting other elements into another crystal's structure, and relaxing or resizing it with learned potentials"}, "ground_state": {"method": "r²SCAN+U", "program": "our DFT code", "energy_above_hull_meV_per_atom": 32, "magnetic_order": "ferromagnetic"}, "notes_on_the_results": {"notes": ["Within 1.5 eV of the Fermi level the density of states, per eV and atom and averaged over about 0.1 eV, is highest (1.25) at −0.30 eV. It stays above half of that from −0.97 to −0.08 eV. Within 1.5 eV of the Fermi level it is lowest (0.000) at +1.40 eV.", "The remaining notes are on the crystal's structure and ground state.", "The electrons with a U may settle in several states, and this is the lowest that a search found in this cell.", "The ground state's Fermi level lies about 0.7 eV below a gap of about 1.3 eV, with 2 holes between them for every 14 atoms.", "The crystal comes out as a metal with its U, which suits insulators: a U favours moments, and an order of charges or orbitals that would open a gap can be missed.", "The ground state leaves out spin–orbit coupling, which is strong on Rh, and can change or remove the moments, and with them the order and any gap."]}, "run_times": {"this_property": ["Our DFT code, r²SCAN+U single point with density of states (14 atoms, 7×7×7 k-mesh, 13×13×13 k-mesh for the density of states, spin-polarised): 39 s on 16 vCPUs (Intel Xeon)."]}}